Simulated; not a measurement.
{"fragment": "AlH(CH3)", "formula": "AlCH4", "covered_by": "(Cp)*, 6 in the cell, or 3.0 a nm²", "abbreviations": {"Cp": "cyclopentadienyl, C5H5"}, "face": "Al₃Sc(111)", "about": "Part of a network of reactions for the thermal atomic layer deposition of Al3Sc on itself. The slab was cut from the crystal at rev-vdW-DF2's lattice (a = 4.094 Å), and is 7.3 Å thick, with its lowest 50% of atoms held and Al and Sc outermost. In rev-vdW-DF2 it had the lowest surface energy of 9 endings of 5 low-index faces that aren't polar, each in its smallest cell, at chemical potentials midway between those of the film's equilibria with its two neighbouring solids. In rev-vdW-DF2's tests of this slab with Cl, CO and an adatom, a finer k-mesh than the energies' moved an energy of adsorption by up to 0.03 eV (2.3%), a wider cell (where the site was the same) by 0.04 eV (2.8%), and more held layers by 0.11 eV (7.6%), where the percentages are of those energies' mean size.", "method": "Plane-wave PAW DFT in our DFT code. rev-vdW-DF2 made the structures and vibrations, from starts that learned potentials proposed, and r²SCAN+rVV10, optB88-vdW and RPBE are single points on those structures. optB88-vdW is close kin to rev-vdW-DF2, so their agreement shows little. RPBE has no dispersion, so it binds large fragments too weakly, to the slab and to each other. A star marks what is adsorbed. Energies are electronic, with no zero-point energy unless they say so. PET-MAD ran with D3 dispersion. The slab is Al84Sc28, with its lowest 56 atoms held, in a cell of 2.03 nm² by 25 Å, with a dipole correction. Its k-mesh is 2×2 shifted for structures and 2×2 shifted for energies, which are extrapolated from a Gaussian smearing of 0.2 eV. Each energy had a search for lower electronic states. rev-vdW-DF2's also tested for a magnet, and the other methods have spin only where it found one. In a bond or a structure the slab's atoms are marked (s) and the layer's (l), and z is from the slab's highest atom under the layer alone. Atoms count as bonded within 1.22 times the sum of their covalent radii plus 0.1 Å, and hollows of different stacking aren't told apart. Wavenumbers are with the slab held still, so by the reduced mass the stretch of a bond to one of its atoms is too low, by up to about half where that atom is much the lighter. The layer is held still too, so the stretch of a heavy atom's bond to one of its light atoms can be several times too low. The layer's copies are spectators, and whatever the equation names is added to them. Every structure has that same count, which stay whole on the slab but are arranged anew, and its energy is taken against the layer alone, as its own search arranged it, which needn't be the lowest way. What is added can squeeze the spectators into the rest of a small cell, which can cost more than on a wide face at this coverage. Only a metal atom that is added, bare or in a complex, may bond to spectators, and not if one of its ligands is their like. Any other bond to one counts as another species, and so as another step. Whether such a layer would form, or last at a process's temperature, isn't tested here.", "the_layer_alone_in_rev-vdW-DF2": {"copies_by_their_bonds": {"C to 1 Sc (×5)": 6}, "it_rebuilds_the_face": "It moves atoms of the slab by up to about 1.3 Å."}, "known_errors": ["Against 9 binding energies of H, O and small molecules on Ru, Rh and Ir, derived from measurements, the mean absolute error was 0.33 eV (29% of the mean size) in rev-vdW-DF2, 0.49 (43%) in r²SCAN+rVV10, 0.33 (29%) in optB88-vdW and 0.29 (25%) in RPBE. In rev-vdW-DF2, all of them were too strong. RPBE's error is mostly that of NH₃ and two alkanes, which it binds too weakly or not at all. In rev-vdW-DF2, 7 differences between them of over 0.2 eV (0.61 on average) were 25% off, and 100% had the right sign. So rev-vdW-DF2 missed our pass mark (0.2 eV and 25%, with differences under 50% off and 85% right in sign). Trends between faces are barely tested. No measured case had a halogen, a precursor or a large ligand, or was on Mo or a compound.", "In all 26 whole reactions that were checked against tabulated enthalpies (of metal halides, carbonyls and RuO₄), all four methods put the way from the gaseous precursor to the film too far uphill, by a mean 1.6 to 1.9 eV a molecule (47% to 57% of the mean size). Their spread doesn't show this error, and how it's shared among the steps is unknown.", "That check is of clean faces. Among spectators only two values were checked, water's binding among O on Ru and CO's barrier to burning among O on Rh (with 0.44 of a layer, against the measured 0.5), and the mean absolute error was 0.18 eV (20% of the mean size) in rev-vdW-DF2, 0.33 (37%) in r²SCAN+rVV10, 0.18 (21%) in optB88-vdW and 0.27 (30%) in RPBE. These are too few for a pass.", "A lower arrangement may exist. A fragment that is no step's reactant has seldom had such a start.", "Of 161 random states and tops on covered faces, a search twice as long from another seed found one lower by over 0.1 eV for 29 (18%), by 1.12 eV at most, and only a higher one for 25. It found one for 1 of the 2 that had none.", "In 14 random cases with no spin in the narrower cells, VASP's r²SCAN+rVV10 gave the saddles' heights over their two ends within 0.008 eV of this program's on average (1.0% of their mean size), and 0.04 eV at worst."], "search": "The learned potential PET-MAD relaxed 126 starts, and then 64 changes to the lowest. Some were set aside, as it broke up (5 starts); a spectator rose out of contact with the slab (1 start). Another learned potential relaxed the lowest again. DFT relaxed 4 of the proposed structures.", "reaction": "Al(solid) + CH4(g) → AlH(CH3)*", "its_energy_eV": {"covered": {"rev-vdW-DF2": -0.19, "r²SCAN+rVV10": -0.16, "optB88-vdW": -0.37, "RPBE": 0.44, "range": "0.81 eV, 279% of their mean size (0.21 eV without RPBE)", "signs": "differ, but only by RPBE's"}, "clean": {"rev-vdW-DF2": -0.32, "r²SCAN+rVV10": -0.3, "optB88-vdW": -0.45, "RPBE": 0.06}}, "rise_from_the_clean_face_eV": {"rev-vdW-DF2": 0.13, "r²SCAN+rVV10": 0.14, "optB88-vdW": 0.08, "RPBE": 0.38, "range": "0.30 eV, 164% of their mean size (0.06 eV without RPBE)", "signs": "agree"}, "in_rev-vdW-DF2": {"bonded": "Al to 2 Al and 1 Sc; H to 1 Sc", "bonded_on_the_clean_face": "Al to 2 Al and 1 Sc; H to 1 Sc", "bonds_to_the_slab_Å": {"Al1–Sc(s)": [2.7], "Al1–Al(s)": [2.71, 2.73], "H6–Sc(s)": [2.0]}, "own_bonds_Å": {"Al1–C2": 1.97, "C2–H3": 1.1, "C2–H4": 1.1, "C2–H5": 1.1, "Al1–H6": 1.69}, "bader_charge_e": -0.26, "bader_charges_e": {"Al1": 1.22, "C2": -0.71, "H3": 0.0, "H4": 0.0, "H5": -0.0, "H6": -0.77}, "work_function_eV": {"the_layer_alone": 4.02, "with_it": 4.06}, "wavenumbers_cm-1": "101 120 138 151 183 218 435 615 623 647 1134 1179 1397 1401 1455 2929 2989 3045", "to_the_nearest_spectators_Å": ["Al1–H(l) 3.19", "Al1–H(l) 3.21", "Al1–H(l) 3.52"], "structure_Å": "Al1 0.00 0.00 0.91; C2 -0.31 0.34 2.83; H3 -0.64 1.36 3.09; H4 0.61 0.12 3.39; H5 -1.08 -0.36 3.19; H6 0.53 -1.59 0.71; Sc(s) 0.50 -1.49 -1.29; Al(s) 1.15 1.45 -1.07; Al(s) -1.72 0.39 -1.18; H(l) 1.81 2.11 2.47; H(l) -3.11 0.26 1.65; H(l) 3.36 1.01 1.23"}, "notes": ["Some of the clean face's values are from a cell of another width."], "doubts": ["Some of these results are doubtful; see the notes after them."], "notes_on_the_results": {"doubts": ["AlH(CH3)*, with the layer, moves an atom of the slab by about 1.4 Å, so it doesn't simply lie on the face as that was cut.", "In rev-vdW-DF2 1 of 5 starts of AlH(CH3)* on the clean face didn't stay as they were. The lowest of those became Al(CH3)* + H*, 0.14 eV above the given state, which may be short-lived."]}, "run_times": ["a search for a fragment's layers with the learned potential PET-MAD (192 atoms): 4,096 s on 16 vCPUs (AMD EPYC).", "anneals by molecular dynamics, and relaxations with a learned potential, and not DFT (172 atoms): 144 s on one shared H100.", "relaxations with a learned potential, and not DFT, 2 runs (172 to 178 atoms): 3 to 4 s each on one shared H100.", "rev-vdW-DF2 relaxation of a slab in our DFT code, 9 runs (172 to 178 atoms): 210 to 1,043 s each on 16 vCPUs (AMD EPYC, Intel Xeon).", "rev-vdW-DF2 single point on a slab in our DFT code, with a search for lower electronic states, 3 runs (172 to 178 atoms): 57 to 193 s each on 16 vCPUs (AMD EPYC, Intel Xeon).", "a search for a fragment's poses with the learned potential PET-MAD (118 atoms): 247 s on 16 vCPUs (AMD EPYC).", "a search for a fragment's poses among spectators with the learned potential PET-MAD (178 atoms): 1,149 s on 16 vCPUs (AMD EPYC).", "r²SCAN+rVV10 single point on a slab in our DFT code, with a search for lower electronic states, 2 runs (172 to 178 atoms): 101 to 270 s each on 16 vCPUs (AMD EPYC, Intel Xeon).", "optB88-vdW single point on a slab in our DFT code, with a search for lower electronic states, 2 runs (172 to 178 atoms): 48 to 57 s each on 16 vCPUs (AMD EPYC).", "RPBE single point on a slab in our DFT code, with a search for lower electronic states, 2 runs (172 to 178 atoms): 38 to 45 s each on 16 vCPUs (AMD EPYC).", "rev-vdW-DF2 force constants of an adsorbate by finite differences in our DFT code (178 atoms): 1,233 s on 16 vCPUs (Intel Xeon)."]}